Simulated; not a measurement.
{"material": "amorphous Zr₀.₆Mg₀.₄O₁.₆ on Si", "family": "amorphous insulators on silicon, germanium and other cubic channels", "design": {"channel": "Si", "host": "Zr", "guest": "Mg", "share": 0.4, "nitrogen": 0}, "what": "one periodic stack of amorphous Zr₀.₆Mg₀.₄O₁.₆ and Si(001), with two interfaces", "formula": "Mg18Zr27O88Si88", "method": "A stack is periodic, with two abrupt interfaces on Si(001), and has no native oxide, interlayer, hydrogen or fixed charge. The insulator has just enough extra anions to take the electrons of the faces' cut bonds. The insulator was melted and quenched between the faces by the learned potential PET-MAD, with every mass set to 25 u, under restraints that keep the channel whole, its back bonds free of anions, the anions apart and the film unpolarised. Then r²SCAN relaxed it for up to about eight steps at one k-point, with the channel's inner planes held, and lined up the two sides by the potentials at their atoms. The insulator's edges are medians over 6 cells of the glass alone, which PET-MAD quenched and r²SCAN relaxed. They are from PBE0 with 1/ε∞ of exact exchange, in one snapshot of PET-MAD's zero-point and 300 K vibrations. The channel's edges are HSE06's at r²SCAN's lattice, with the valence edge raised as spin–orbit coupling raises r²SCAN's. The code is our DFT code, but for the channel's lattice and spin–orbit shift and the glass's ε∞, which are VASP's.", "check_against_measurements": {"summary": "This method failed its check, against internal photoemission from one group on 12 channels and photoemission from seven groups on silicon. Between channels, a change in the insulator's conduction edge over the channel's valence edge was 0.68 eV off (root mean square), where 0.5 was allowed and predicting no change gives 0.70. A change of insulator was 0.69 eV off for electrons, against 0.64, and 0.87 for holes, against 0.92. Without silica, both were about twice as far off as predicting no change. Against internal photoemission, the conduction edges of insulators other than silica lay 0.5 eV too low on silicon, on average, and 0.5 eV too high on germanium. Barriers for holes were 0.7 eV too high on average, and Al₂O₃'s and HfO₂'s on silicon 0.9 to 2.3 eV too high. Nine of the alloy channels weren't compared, SiGe among them. The channel's gap, which the barrier for electrons subtracts, is unchecked, as are the density, the permittivity and the bonds.", "properties": {}}, "caveats": ["The potential feels no long-range field, and it sets where the ions near the interface end up, and so the interface's dipole. Melting eight pairs again in r²SCAN moved their mean barriers by up to 0.7 eV, and the standard errors leave that out.", "A stack has a gap if r²SCAN gives it over 0.3 eV at its one k-point. The others are averaged in, and the mean is unsound if they are the majority.", "By our own rule, a cell is partly crystallised if its cations' strongest Bragg peak is over half a perfect crystal's. Glassy ones have 0.15 to 0.4 of it, and some lie between.", "The hybrid's gaps of these glasses can miss those of real films by about 2 eV either way. Silica's is 9.9 eV against a measured 8.9 (Afanas'ev and Stesmans, 2000)."], "why_null": "On silicon, melts by this potential put the conduction edges of Al₂O₃, AlN and ZrO₂ 0.9 to 1.7 eV below those from internal photoemission, so such melts' barriers are left null where the cations are mostly Al or mostly Zr.", "against_photoemission": "This very pair wasn't compared. In the check's ZrO₂ on Si, the insulator's conduction edge over the channel's valence edge is 0.57 eV below the median of 3 series of measurements (whose values span 1.0 eV), and the barrier for holes is 0.30 eV above the median of 3 series of measurements (whose values span 0.6 eV). This design may miss by another amount.", "this_stack": {"electron_barrier_ev": null, "hole_barrier_ev": null, "r2scan_gap_at_one_k_point_ev": 1.154}, "mean_of_all_stacks": {"electron_barrier_ev": null, "hole_barrier_ev": null, "percent_with_a_gap": 100.0}, "partly_crystallised": false, "strongest_bragg_peak_of_the_cations": 0.219, "mean_atom_of_the_channel_faces": {"bonds_to_insulator_anions": 2.0, "bonds_to_insulator_cations": 0.062, "bonds_along_the_face": 0.0, "share_with_under_four_bonds": 0.0}, "largest_force_left_ev_angstrom": 0.073, "quench_ps": 13.8, "structure_from_learned_potential": {"lattice_angstrom": [[10.88, 0.0, 0.0], [0.0, 10.88, 0.0], [0.0, 0.0, 30.63]], "sites_fractional": [["Si", 0.9687, 0.9795, 0.4539], ["Si", 0.259, 0.2603, 0.4373], ["Si", 0.9826, 0.4872, 0.4501], ["Si", 0.2828, 0.7738, 0.4495], ["Si", 0.5015, 0.974, 0.4487], ["Si", 0.7715, 0.2816, 0.4429], ["Si", 0.4769, 0.4716, 0.4378], ["Si", 0.7597, 0.7722, 0.4469], ["Si", 0.1174, 0.3809, 0.3997], ["Si", 0.3847, 0.1172, 0.4022], ["Si", 0.125, 0.877, 0.4079], ["Si", 0.3739, 0.6297, 0.4004], ["Si", 0.6302, 0.3772, 0.3961], ["Si", 0.8764, 0.1258, 0.4039], ["Si", 0.6295, 0.8753, 0.3983], ["Si", 0.8745, 0.6269, 0.4043], ["Si", 0.9994, 0.2475, 0.3562], ["Si", 0.2482, 0.9981, 0.3583], ["Si", 0.0024, 0.7524, 0.3591], ["Si", 0.2488, 0.5023, 0.3557], ["Si", 0.501, 0.2471, 0.3553], ["Si", 0.7534, 0.0047, 0.3561], ["Si", 0.5022, 0.749, 0.3552], ["Si", 0.7533, 0.5081, 0.3551], ["Si", 0.125, 0.125, 0.3108], ["Si", 0.375, 0.375, 0.3108], ["Si", 0.125, 0.625, 0.3108], ["Si", 0.375, 0.875, 0.3108], ["Si", 0.625, 0.125, 0.3108], ["Si", 0.875, 0.375, 0.3108], ["Si", 0.625, 0.625, 0.3108], ["Si", 0.875, 0.875, 0.3108], ["Si", 0.0, 0.0, 0.2664], ["Si", 0.25, 0.25, 0.2664], ["Si", 0.0, 0.5, 0.2664], ["Si", 0.25, 0.75, 0.2664], ["Si", 0.5, 0.0, 0.2664], ["Si", 0.75, 0.25, 0.2664], ["Si", 0.5, 0.5, 0.2664], ["Si", 0.75, 0.75, 0.2664], ["Si", 0.125, 0.375, 0.222], ["Si", 0.375, 0.125, 0.222], ["Si", 0.125, 0.875, 0.222], ["Si", 0.375, 0.625, 0.222], ["Si", 0.625, 0.375, 0.222], ["Si", 0.875, 0.125, 0.222], ["Si", 0.625, 0.875, 0.222], ["Si", 0.875, 0.625, 0.222], ["Si", 0.0, 0.25, 0.1776], ["Si", 0.25, 0.0, 0.1776], ["Si", 0.0, 0.75, 0.1776], ["Si", 0.25, 0.5, 0.1776], ["Si", 0.5, 0.25, 0.1776], ["Si", 0.75, 0.0, 0.1776], ["Si", 0.5, 0.75, 0.1776], ["Si", 0.75, 0.5, 0.1776], ["Si", 0.125, 0.125, 0.1332], ["Si", 0.375, 0.375, 0.1332], ["Si", 0.125, 0.625, 0.1332], ["Si", 0.375, 0.875, 0.1332], ["Si", 0.625, 0.125, 0.1332], ["Si", 0.875, 0.375, 0.1332], ["Si", 0.625, 0.625, 0.1332], ["Si", 0.875, 0.875, 0.1332], ["Si", 0.9931, 0.0046, 0.0886], ["Si", 0.2544, 0.249, 0.0887], ["Si", 0.0019, 0.4952, 0.0882], ["Si", 0.2539, 0.7514, 0.0877], ["Si", 0.5014, 0.9941, 0.0898], ["Si", 0.7528, 0.2539, 0.0859], ["Si", 0.5016, 0.499, 0.0848], ["Si", 0.7558, 0.7453, 0.0892], ["Si", 0.1358, 0.3779, 0.0435], ["Si", 0.3736, 0.1137, 0.0457], ["Si", 0.1174, 0.8759, 0.0473], ["Si", 0.383, 0.6351, 0.0394], ["Si", 0.633, 0.3764, 0.0374], ["Si", 0.885, 0.1371, 0.0393], ["Si", 0.6321, 0.8723, 0.0464], ["Si", 0.8769, 0.6188, 0.0436], ["Si", 0.0381, 0.245, 0.9936], ["Si", 0.2181, 0.0151, 0.0024], ["Si", 0.0212, 0.7288, 0.0022], ["Si", 0.2333, 0.5286, 0.9988], ["Si", 0.5239, 0.2105, 0.0039], ["Si", 0.7388, 0.0141, 0.0033], ["Si", 0.5349, 0.7419, 0.9947], ["Si", 0.7434, 0.5291, 0.9906], ["Zr", 0.024, 0.2968, 0.6918], ["Mg", 0.7413, 0.2568, 0.7049], ["O", 0.2658, 0.4722, 0.5513], ["O", 0.7237, 0.2524, 0.5826], ["O", 0.1938, 0.9268, 0.8719], ["O", 0.0472, 0.7511, 0.5658], ["O", 0.2729, 0.5776, 0.6241], ["O", 0.0839, 0.1247, 0.7078], ["O", 0.0351, 0.5442, 0.4938], ["O", 0.8376, 0.4252, 0.8557], ["O", 0.4277, 0.4958, 0.72], ["O", 0.7502, 0.6998, 0.8814], ["O", 0.5529, 0.4693, 0.5779], ["O", 0.7002, 0.932, 0.8749], ["O", 0.1261, 0.3132, 0.77], ["O", 0.8662, 0.2749, 0.6525], ["O", 0.451, 0.2502, 0.96], ["O", 0.8799, 0.3782, 0.4579], ["Zr", 0.3712, 0.6578, 0.8202], ["Zr", 0.3316, 0.8648, 0.9094], ["Zr", 0.3597, 0.3394, 0.5233], ["O", 0.4974, 0.6829, 0.7698], ["Mg", 0.1054, 0.1788, 0.5388], ["O", 0.1229, 0.6258, 0.9854], ["Mg", 0.2122, 0.7184, 0.6558], ["O", 0.6765, 0.7342, 0.491], ["O", 0.7398, 0.0261, 0.5645], ["O", 0.4813, 0.2176, 0.5505], ["O", 0.9741, 0.5032, 0.7756], ["O", 0.5774, 0.6162, 0.6673], ["Mg", 0.8967, 0.6501, 0.5721], ["O", 0.802, 0.0676, 0.7072], ["Mg", 0.7614, 0.6119, 0.6679], ["O", 0.1425, 0.0198, 0.5769], ["Zr", 0.5999, 0.5164, 0.7534], ["Zr", 0.8593, 0.3794, 0.5888], ["Mg", 0.6426, 0.1503, 0.5303], ["O", 0.127, 0.8704, 0.6756], ["O", 0.3916, 0.7708, 0.6482], ["Zr", 0.1521, 0.841, 0.7441], ["O", 0.2951, 0.9601, 0.738], ["O", 0.0042, 0.3238, 0.9505], ["O", 0.8723, 0.5429, 0.624], ["Zr", 0.8494, 0.8311, 0.9096], ["O", 0.9085, 0.1444, 0.8175], ["O", 0.0815, 0.995, 0.7758], ["O", 0.491, 0.9565, 0.5823], ["Mg", 0.5961, 0.975, 0.9293], ["O", 0.8081, 0.8041, 0.5647], ["O", 0.3737, 0.2945, 0.8652], ["Zr", 0.2375, 0.135, 0.7572], ["O", 0.5281, 0.8836, 0.7126], ["O", 0.5937, 0.4381, 0.8133], ["O", 0.8199, 0.7571, 0.7077], ["O", 0.5763, 0.9917, 0.4954], ["Zr", 0.1296, 0.0419, 0.6435], ["O", 0.2601, 0.2457, 0.5701], ["Mg", 0.1559, 0.6197, 0.5311], ["O", 0.2277, 0.1452, 0.8245], ["O", 0.7967, 0.5162, 0.5431], ["Zr", 0.7157, 0.9076, 0.7137], ["O", 0.7004, 0.9237, 0.7824], ["Zr", 0.9663, 0.459, 0.9036], ["Zr", 0.8738, 0.6455, 0.7625], ["Mg", 0.9398, 0.093, 0.7522], ["O", 0.239, 0.772, 0.7994], ["O", 0.005, 0.3155, 0.564], ["O", 0.5002, 0.8167, 0.9497], ["Zr", 0.2285, 0.387, 0.6154], ["O", 0.1235, 0.2363, 0.6384], ["O", 0.6205, 0.1022, 0.9842], ["Zr", 0.1035, 0.7648, 0.849], ["O", 0.9595, 0.784, 0.9586], ["O", 0.1361, 0.4419, 0.6817], ["O", 0.6015, 0.3266, 0.7365], ["O", 0.0196, 0.6278, 0.8828], ["Mg", 0.2245, 0.3358, 0.8299], ["O", 0.2902, 0.4961, 0.8027], ["Mg", 0.456, 0.9467, 0.7666], ["O", 0.5559, 0.7063, 0.5704], ["Zr", 0.2515, 0.4653, 0.7359], ["O", 0.512, 0.4906, 0.4898], ["O", 0.7655, 0.9477, 0.9561], ["O", 0.8929, 0.2755, 0.7423], ["Zr", 0.6754, 0.5281, 0.866], ["O", 0.2246, 0.2294, 0.4888], ["O", 0.3687, 0.3653, 0.4519], ["Mg", 0.5549, 0.3001, 0.6035], ["O", 0.2412, 0.6686, 0.7188], ["Mg", 0.5569, 0.2666, 0.7932], ["O", 0.2587, 0.9217, 0.9639], ["O", 0.2535, 0.7151, 0.495], ["Mg", 0.7469, 0.0614, 0.8312], ["O", 0.5276, 0.6578, 0.857], ["O", 0.572, 0.4558, 0.9115], ["O", 0.1323, 0.1285, 0.9829], ["Mg", 0.434, 0.6996, 0.7093], ["O", 0.6086, 0.2018, 0.6571], ["O", 0.0679, 0.3625, 0.8583], ["Zr", 0.7626, 0.1024, 0.627], ["O", 0.9388, 0.0125, 0.6205], ["O", 0.4043, 0.3741, 0.635], ["O", 0.0102, 0.7578, 0.7846], ["Mg", 0.4685, 0.3076, 0.6926], ["Mg", 0.3545, 0.0892, 0.5769], ["O", 0.6659, 0.9454, 0.6474], ["O", 0.963, 0.8936, 0.8647], ["Zr", 0.9526, 0.3392, 0.8046], ["Zr", 0.4613, 0.5911, 0.618], ["O", 0.8634, 0.8723, 0.4652], ["Zr", 0.6317, 0.5748, 0.5303], ["O", 0.8134, 0.5037, 0.9441], ["O", 0.001, 0.0264, 0.5043], ["O", 0.2852, 0.4746, 0.9526], ["Zr", 0.414, 0.3811, 0.9204], ["O", 0.3117, 0.2818, 0.7228], ["O", 0.6379, 0.636, 0.9822], ["O", 0.5947, 0.1562, 0.8408], ["O", 0.7634, 0.5236, 0.7236], ["O", 0.2774, 0.702, 0.8788], ["Zr", 0.9678, 0.9173, 0.5622], ["Zr", 0.4691, 0.9358, 0.6479], ["Zr", 0.4157, 0.1081, 0.848], ["O", 0.3885, 0.8793, 0.4586], ["O", 0.6941, 0.2412, 0.4835], ["O", 0.4645, 0.8915, 0.8285], ["O", 0.4305, 0.1263, 0.7794], ["O", 0.7248, 0.6452, 0.7998], ["Zr", 0.633, 0.8019, 0.832], ["Mg", 0.0691, 0.0416, 0.8391], ["O", 0.4369, 0.0193, 0.9043], ["Zr", 0.6371, 0.8756, 0.5479], ["O", 0.3247, 0.0498, 0.6413]]}, "structure_after_r2scan": {"lattice_angstrom": [[10.88, 0.0, 0.0], [0.0, 10.88, 0.0], [0.0, 0.0, 30.63]], "sites_fractional": [["Si", 0.9676, 0.9797, 0.4521], ["Si", 0.2611, 0.2621, 0.4388], ["Si", 0.9794, 0.4853, 0.4493], ["Si", 0.2796, 0.7738, 0.4487], ["Si", 0.4981, 0.9731, 0.4472], ["Si", 0.7668, 0.2827, 0.442], ["Si", 0.4754, 0.4732, 0.4351], ["Si", 0.7589, 0.7722, 0.4457], ["Si", 0.1177, 0.3794, 0.4005], ["Si", 0.3828, 0.1184, 0.4025], ["Si", 0.1236, 0.8775, 0.4074], ["Si", 0.3702, 0.6303, 0.3995], ["Si", 0.6286, 0.3775, 0.3946], ["Si", 0.8733, 0.1262, 0.4039], ["Si", 0.6277, 0.8752, 0.3978], ["Si", 0.8729, 0.6259, 0.4041], ["Si", 0.9991, 0.2472, 0.3563], ["Si", 0.248, 0.9982, 0.3579], ["Si", 0.0014, 0.7519, 0.3587], ["Si", 0.2474, 0.5007, 0.3554], ["Si", 0.4996, 0.2463, 0.3548], ["Si", 0.7528, 0.0039, 0.3556], ["Si", 0.501, 0.7483, 0.3547], ["Si", 0.7533, 0.5078, 0.3543], ["Si", 0.125, 0.125, 0.3108], ["Si", 0.375, 0.375, 0.3108], ["Si", 0.125, 0.625, 0.3108], ["Si", 0.375, 0.875, 0.3108], ["Si", 0.625, 0.125, 0.3108], ["Si", 0.875, 0.375, 0.3108], ["Si", 0.625, 0.625, 0.3108], ["Si", 0.875, 0.875, 0.3108], ["Si", 0.0, 0.0, 0.2664], ["Si", 0.25, 0.25, 0.2664], ["Si", 0.0, 0.5, 0.2664], ["Si", 0.25, 0.75, 0.2664], ["Si", 0.5, 0.0, 0.2664], ["Si", 0.75, 0.25, 0.2664], ["Si", 0.5, 0.5, 0.2664], ["Si", 0.75, 0.75, 0.2664], ["Si", 0.125, 0.375, 0.222], ["Si", 0.375, 0.125, 0.222], ["Si", 0.125, 0.875, 0.222], ["Si", 0.375, 0.625, 0.222], ["Si", 0.625, 0.375, 0.222], ["Si", 0.875, 0.125, 0.222], ["Si", 0.625, 0.875, 0.222], ["Si", 0.875, 0.625, 0.222], ["Si", 0.0, 0.25, 0.1776], ["Si", 0.25, 0.0, 0.1776], ["Si", 0.0, 0.75, 0.1776], ["Si", 0.25, 0.5, 0.1776], ["Si", 0.5, 0.25, 0.1776], ["Si", 0.75, 0.0, 0.1776], ["Si", 0.5, 0.75, 0.1776], ["Si", 0.75, 0.5, 0.1776], ["Si", 0.125, 0.125, 0.1332], ["Si", 0.375, 0.375, 0.1332], ["Si", 0.125, 0.625, 0.1332], ["Si", 0.375, 0.875, 0.1332], ["Si", 0.625, 0.125, 0.1332], ["Si", 0.875, 0.375, 0.1332], ["Si", 0.625, 0.625, 0.1332], ["Si", 0.875, 0.875, 0.1332], ["Si", 0.9926, 0.0042, 0.0888], ["Si", 0.2531, 0.2494, 0.0888], ["Si", 0.0005, 0.496, 0.0884], ["Si", 0.2527, 0.7516, 0.0879], ["Si", 0.4997, 0.9952, 0.0899], ["Si", 0.7516, 0.2538, 0.0859], ["Si", 0.5007, 0.4991, 0.085], ["Si", 0.7543, 0.746, 0.0893], ["Si", 0.1325, 0.3769, 0.0439], ["Si", 0.3704, 0.1132, 0.0456], ["Si", 0.1147, 0.8741, 0.0473], ["Si", 0.3801, 0.6336, 0.0395], ["Si", 0.6297, 0.3755, 0.0372], ["Si", 0.8818, 0.1351, 0.0393], ["Si", 0.6284, 0.8716, 0.0467], ["Si", 0.8739, 0.6182, 0.0435], ["Si", 0.0339, 0.2434, 0.9949], ["Si", 0.2142, 0.0148, 0.003], ["Si", 0.0174, 0.7273, 0.0022], ["Si", 0.2291, 0.5266, 0.9993], ["Si", 0.5197, 0.2101, 0.0038], ["Si", 0.7343, 0.0128, 0.0036], ["Si", 0.531, 0.7407, 0.9956], ["Si", 0.7382, 0.5283, 0.9913], ["Zr", 0.0203, 0.2908, 0.6947], ["Mg", 0.7336, 0.2606, 0.7056], ["O", 0.2647, 0.4719, 0.5487], ["O", 0.73, 0.2601, 0.5829], ["O", 0.1868, 0.9215, 0.8716], ["O", 0.0449, 0.7517, 0.5663], ["O", 0.2502, 0.5732, 0.6209], ["O", 0.0738, 0.1152, 0.7086], ["O", 0.0295, 0.5423, 0.4935], ["O", 0.8277, 0.4199, 0.8567], ["O", 0.418, 0.4925, 0.7208], ["O", 0.7417, 0.697, 0.8809], ["O", 0.5277, 0.4599, 0.5694], ["O", 0.6907, 0.9285, 0.8749], ["O", 0.1151, 0.3092, 0.7692], ["O", 0.8653, 0.2798, 0.6544], ["O", 0.4475, 0.2467, 0.9592], ["O", 0.877, 0.3761, 0.4583], ["Zr", 0.3607, 0.6523, 0.8206], ["Zr", 0.3239, 0.8598, 0.9103], ["Zr", 0.3729, 0.3463, 0.5249], ["O", 0.4847, 0.679, 0.7695], ["Mg", 0.1124, 0.1889, 0.5395], ["O", 0.1201, 0.6249, 0.9854], ["Mg", 0.1971, 0.7123, 0.6549], ["O", 0.6783, 0.7333, 0.4905], ["O", 0.7181, 0.0302, 0.567], ["O", 0.4814, 0.2098, 0.5519], ["O", 0.9565, 0.4971, 0.7759], ["O", 0.5615, 0.6045, 0.6626], ["Mg", 0.8894, 0.6568, 0.5731], ["O", 0.7912, 0.0661, 0.7065], ["Mg", 0.7432, 0.6129, 0.668], ["O", 0.1403, 0.0244, 0.5763], ["Zr", 0.5882, 0.5121, 0.7549], ["Zr", 0.8632, 0.3877, 0.5933], ["Mg", 0.6392, 0.1515, 0.5289], ["O", 0.115, 0.8657, 0.6756], ["O", 0.3771, 0.7582, 0.6463], ["Zr", 0.1408, 0.8354, 0.7438], ["O", 0.2839, 0.9539, 0.7387], ["O", 0.9983, 0.3206, 0.9512], ["O", 0.8625, 0.5504, 0.6262], ["Zr", 0.8407, 0.8274, 0.9102], ["O", 0.8968, 0.1396, 0.8181], ["O", 0.0708, 0.9888, 0.7767], ["O", 0.4786, 0.9438, 0.5805], ["Mg", 0.5878, 0.9728, 0.93], ["O", 0.8074, 0.814, 0.5635], ["O", 0.3646, 0.2877, 0.865], ["Zr", 0.2288, 0.1289, 0.7572], ["O", 0.5151, 0.8739, 0.7107], ["O", 0.5813, 0.4351, 0.8147], ["O", 0.8035, 0.755, 0.7071], ["O", 0.5738, 0.9915, 0.494], ["Zr", 0.1234, 0.0394, 0.6439], ["O", 0.2645, 0.2474, 0.5709], ["Mg", 0.1523, 0.6172, 0.5298], ["O", 0.2173, 0.1402, 0.8241], ["O", 0.7939, 0.5161, 0.5464], ["Zr", 0.7021, 0.9068, 0.7127], ["O", 0.6831, 0.9223, 0.7815], ["Zr", 0.9587, 0.4544, 0.9045], ["Zr", 0.8607, 0.6414, 0.7618], ["Mg", 0.9282, 0.0866, 0.7529], ["O", 0.227, 0.7636, 0.799], ["O", 0.0306, 0.3486, 0.5743], ["O", 0.4927, 0.8143, 0.9505], ["Zr", 0.2079, 0.3851, 0.6121], ["O", 0.1238, 0.2295, 0.6413], ["O", 0.6167, 0.1016, 0.9844], ["Zr", 0.0943, 0.7602, 0.8491], ["O", 0.9542, 0.7806, 0.9582], ["O", 0.124, 0.4392, 0.6828], ["O", 0.5902, 0.3233, 0.7375], ["O", 0.0117, 0.6223, 0.8821], ["Mg", 0.2147, 0.3308, 0.8302], ["O", 0.2806, 0.4906, 0.8027], ["Mg", 0.4473, 0.939, 0.7658], ["O", 0.5577, 0.7003, 0.5697], ["Zr", 0.2412, 0.4607, 0.7359], ["O", 0.5152, 0.5002, 0.4857], ["O", 0.7599, 0.9461, 0.956], ["O", 0.8833, 0.2692, 0.7435], ["Zr", 0.667, 0.5257, 0.8671], ["O", 0.2288, 0.2313, 0.4902], ["O", 0.3717, 0.3664, 0.4524], ["Mg", 0.5526, 0.302, 0.6026], ["O", 0.229, 0.6628, 0.7179], ["Mg", 0.5406, 0.2641, 0.7939], ["O", 0.2507, 0.9216, 0.9637], ["O", 0.2473, 0.7186, 0.4947], ["Mg", 0.7341, 0.0585, 0.8315], ["O", 0.5184, 0.6558, 0.8571], ["O", 0.5629, 0.4533, 0.912], ["O", 0.1291, 0.1282, 0.983], ["Mg", 0.4216, 0.6901, 0.7078], ["O", 0.6075, 0.2118, 0.6565], ["O", 0.0581, 0.3571, 0.8584], ["Zr", 0.7559, 0.1041, 0.6273], ["O", 0.9338, 0.0177, 0.6182], ["O", 0.3979, 0.3843, 0.6336], ["O", 0.9974, 0.7526, 0.7834], ["Mg", 0.4588, 0.312, 0.6913], ["Mg", 0.3511, 0.0854, 0.5759], ["O", 0.6526, 0.9493, 0.6477], ["O", 0.9545, 0.8879, 0.865], ["Zr", 0.9406, 0.334, 0.8058], ["Zr", 0.4414, 0.579, 0.6148], ["O", 0.8632, 0.872, 0.4637], ["Zr", 0.6308, 0.5736, 0.5288], ["O", 0.806, 0.502, 0.9442], ["O", 0.9999, 0.0263, 0.503], ["O", 0.2788, 0.4706, 0.9528], ["Zr", 0.4055, 0.3766, 0.92], ["O", 0.3026, 0.2775, 0.7227], ["O", 0.6355, 0.6375, 0.9818], ["O", 0.582, 0.1521, 0.8406], ["O", 0.7481, 0.5207, 0.7229], ["O", 0.2683, 0.6971, 0.8785], ["Zr", 0.9723, 0.9184, 0.5604], ["Zr", 0.4575, 0.922, 0.6455], ["Zr", 0.4045, 0.1006, 0.8477], ["O", 0.3868, 0.8779, 0.4581], ["O", 0.6855, 0.2475, 0.4827], ["O", 0.4535, 0.8873, 0.8284], ["O", 0.4197, 0.1194, 0.7791], ["O", 0.713, 0.641, 0.7996], ["Zr", 0.6223, 0.7989, 0.8321], ["Mg", 0.0592, 0.0364, 0.8397], ["O", 0.4285, 0.0139, 0.9041], ["Zr", 0.6309, 0.8743, 0.5464], ["O", 0.3184, 0.041, 0.641]]}, "definitions": "The barrier for holes is the channel's valence edge less the insulator's, and that for electrons is the insulator's conduction edge less the channel's. By our own rule, the glass's valence edge passes over one filled level for every 20 anions, which in oxides usually puts it 0.2 to 0.7 eV under the highest, and with nitrogen can put it further. Its conduction edge passes over up to as many empty levels that are spread over fewer than ten atoms.", "run_times": ["r²SCAN and HSE06 on the channel's crystal in our DFT code (8 atoms): 26 s on 16 vCPUs (Intel Xeon).", "melt, quench and vibrations of the glass with PET-MAD, 6 runs (104 atoms): 2,075 to 2,590 s each on 4 vCPUs (AMD EPYC).", "r²SCAN relaxation of the glass in our DFT code, 6 runs (104 atoms): 105 to 315 s each on 16 vCPUs (AMD EPYC, Intel Xeon).", "levels of the glass in our DFT code, once with HSE06 and twice with dielectric-dependent PBE0, 6 runs (104 atoms): 206 to 474 s each on 16 vCPUs (AMD EPYC, Intel Xeon).", "melt and quench of the insulator on the channel with PET-MAD, 10 runs (221 atoms): 810 to 1,587 s each on 16 vCPUs (AMD EPYC, Intel Xeon).", "r²SCAN relaxation of the stack in our DFT code, 10 runs (221 atoms): 81 to 308 s each on 16 vCPUs (AMD EPYC, Intel Xeon)."]}